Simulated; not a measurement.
{"material": "amorphous Ta₀.₇Mg₀.₃O₂.₀₅ on monolayer WSe₂", "family": "amorphous insulators on monolayer channels", "design": {"channel": "WSe2", "host": "Ta", "guest": "Mg", "share": 0.3, "nitrogen": 0}, "what": "one periodic stack of amorphous Ta₀.₇Mg₀.₃O₂.₀₅ and monolayer WSe₂, with two interfaces", "formula": "Mg12Ta28W12H8O86Se24", "method": "A stack is periodic, with one perfect trigonal prismatic sheet of 12 formula units between the two faces of a film of the insulator. The film was melted and quenched alone by the learned potential PET-MAD, with every mass set to 25 u, and four hydrogens on each face, which extra anions balance (two H₂O in an oxide). Restraints kept it within 21 Å, the anions apart, and each hydrogen on an anion near its face. That potential, with D3's dispersion, laid the sheet on the film and set the stack's height. Then r²SCAN+rVV10 relaxed its atoms for up to about eight steps at Γ, and r²SCAN at one other k-point lined up the sheet and the film's middle by the potentials at their atoms. The insulator's edges are medians over 6 cells of the glass alone, which PET-MAD quenched and r²SCAN relaxed. They are from PBE0 with 1/ε∞ of exact exchange, in one snapshot of PET-MAD's zero-point and 300 K vibrations. The sheet is cut from the 2H crystal, as r²SCAN+rVV10 relaxes that. Its edges are the free sheet's in HSE06, each moved as spin–orbit coupling moves r²SCAN's. The code is our DFT code, but for the crystal, the spin–orbit shifts and the glass's ε∞, which are VASP's.", "check_against_measurements": {"summary": "This method failed its check, against 20 barriers for holes by photoemission on MoS₂ and WS₂ of one or more layers. A change of insulator was 1.31 eV off (root mean square), where 0.5 was allowed and predicting no change gives 1.28. The values were 1.0 eV off, and the worst, one each of TiO₂ and ZnO, 2.5 eV. Three changes of channel on silica were 0.95 eV off, against 0.57. Six conduction edges by internal photoemission were from 0.4 eV too low to 1.4 eV too high. These figures are from before hydrogen was tethered to the anions in the melt. The channel's gap, which the barrier for electrons subtracts, is unchecked, as are the density, the permittivity and the bonds.", "properties": {}}, "caveats": ["The barriers rest on the dipoles of the film's faces, which the potential and the assumed amount of hydrogen set, and the standard errors leave that out. The potential feels no long-range field, and nothing keeps a film unpolarised. So a stack's barriers are for the film's middle, between faces whose own can differ by 2 eV. An insulator that is grown on a sheet may meet it quite differently, and its screening of the sheet's gap isn't included.", "A stack has a gap if r²SCAN gives it over 0.3 eV at its one k-point. The others are averaged in, and the mean is unsound if they are the majority.", "By our own rule, a cell is partly crystallised if its cations' strongest Bragg peak is over half a perfect crystal's. Glassy ones have 0.15 to 0.4 of it, and some lie between.", "The hybrid's gaps of these glasses can miss those of real films by about 2 eV either way. Silica's is 9.9 eV against a measured 8.9 (Afanas'ev and Stesmans, 2000).", "The quick quench leaves defects in some films, such as molecules of water, or silicon with under four anions."], "this_stack": {"electron_barrier_ev": 0.279, "hole_barrier_ev": 3.924, "r2scan_gap_at_one_k_point_ev": 1.6}, "mean_of_all_stacks": {"electron_barrier_ev": 0.788, "hole_barrier_ev": 3.415, "percent_with_a_gap": 100.0}, "partly_crystallised": false, "strongest_bragg_peak_of_the_cations": 0.23, "closest_pair_across_without_hydrogen": {"atoms": "Se–O", "angstrom": 2.8}, "hydrogens_on_no_anion": 0, "oxygens_with_two_or_more_hydrogens": 1, "quench_ps": 15.3, "structure_from_learned_potential": {"lattice_angstrom": [[11.424, 0.0, 0.0], [-5.712, 9.894, 0.0], [0.0, 0.0, 25.537]], "sites_fractional": [["W", 0.1535, 0.6605, 0.0598], ["Se", 0.8213, 0.3288, 0.9951], ["Se", 0.8213, 0.3289, 0.1254], ["W", 0.3211, 0.9958, 0.0602], ["Se", 0.9875, 0.6617, 0.9948], ["Se", 0.988, 0.6623, 0.125], ["W", 0.1538, 0.1612, 0.0611], ["Se", 0.8211, 0.8289, 0.9948], ["Se", 0.8212, 0.8292, 0.1242], ["W", 0.3213, 0.4955, 0.0605], ["Se", 0.989, 0.1625, 0.9952], ["Se", 0.9872, 0.1623, 0.1257], ["W", 0.4893, 0.8298, 0.0606], ["Se", 0.1556, 0.4948, 0.9947], ["Se", 0.1546, 0.4955, 0.1253], ["W", 0.4874, 0.3282, 0.0607], ["Se", 0.1548, 0.996, 0.9951], ["Se", 0.154, 0.9943, 0.1256], ["W", 0.6542, 0.6626, 0.0602], ["Se", 0.3198, 0.3266, 0.9965], ["Se", 0.3213, 0.329, 0.126], ["W", 0.8215, 0.9964, 0.0601], ["Se", 0.488, 0.6635, 0.996], ["Se", 0.4883, 0.6624, 0.1257], ["W", 0.6548, 0.1621, 0.0604], ["Se", 0.3218, 0.8288, 0.9952], ["Se", 0.3202, 0.8274, 0.1241], ["W", 0.8212, 0.4952, 0.0602], ["Se", 0.4883, 0.1625, 0.9954], ["Se", 0.4876, 0.1615, 0.1255], ["W", 0.9881, 0.8289, 0.06], ["Se", 0.6534, 0.4952, 0.9956], ["Se", 0.6547, 0.4961, 0.1253], ["W", 0.9881, 0.3291, 0.0602], ["Se", 0.6548, 0.9959, 0.9951], ["Se", 0.6555, 0.9962, 0.1257], ["Ta", 0.2454, 0.3567, 0.7728], ["O", 0.496, 0.1732, 0.8166], ["O", 0.8073, 0.3377, 0.8275], ["O", 0.0924, 0.3368, 0.8012], ["O", 0.6236, 0.4239, 0.87], ["Mg", 0.9098, 0.5991, 0.2635], ["O", 0.4269, 0.4951, 0.9092], ["O", 0.7707, 0.6869, 0.3414], ["O", 0.5702, 0.2176, 0.4778], ["O", 0.4714, 0.321, 0.6877], ["Ta", 0.2655, 0.6442, 0.3856], ["Ta", 0.232, 0.8826, 0.3034], ["O", 0.2312, 0.6166, 0.6231], ["Mg", 0.4486, 0.137, 0.6847], ["O", 0.8771, 0.993, 0.6904], ["Ta", 0.9801, 0.1048, 0.6235], ["O", 0.0083, 0.1426, 0.5503], ["O", 0.8397, 0.7024, 0.2308], ["Ta", 0.8004, 0.8048, 0.2736], ["Ta", 0.6481, 0.9226, 0.5706], ["O", 0.9679, 0.4169, 0.708], ["O", 0.5129, 0.9407, 0.7437], ["Ta", 0.856, 0.82, 0.3965], ["O", 0.4268, 0.1956, 0.5607], ["O", 0.5931, 0.4499, 0.5242], ["Mg", 0.2601, 0.4017, 0.5101], ["O", 0.5309, 0.4518, 0.3464], ["O", 0.9092, 0.8566, 0.8068], ["O", 0.01, 0.4922, 0.2482], ["O", 0.053, 0.972, 0.6159], ["O", 0.6503, 0.8655, 0.4997], ["Ta", 0.6532, 0.4677, 0.6995], ["O", 0.3057, 0.6673, 0.7525], ["O", 0.0559, 0.9428, 0.5081], ["O", 0.8677, 0.9702, 0.2336], ["O", 0.5235, 0.7108, 0.574], ["O", 0.6283, 0.4826, 0.773], ["O", 0.3283, 0.9291, 0.2408], ["Ta", 0.751, 0.2414, 0.4887], ["Ta", 0.1068, 0.1134, 0.3451], ["O", 0.7413, 0.6997, 0.4556], ["O", 0.3295, 0.0226, 0.7419], ["Ta", 0.6538, 0.3403, 0.8119], ["O", 0.6539, 0.6935, 0.8581], ["O", 0.5747, 0.551, 0.6497], ["Ta", 0.7983, 0.2893, 0.6742], ["O", 0.3814, 0.4277, 0.5767], ["Mg", 0.34, 0.3714, 0.6528], ["Ta", 0.6794, 0.9729, 0.7151], ["O", 0.6122, 0.0558, 0.4289], ["O", 0.1007, 0.4725, 0.384], ["Mg", 0.5573, 0.6385, 0.3387], ["Ta", 0.4294, 0.2821, 0.4942], ["Ta", 0.3211, 0.8337, 0.7561], ["O", 0.2582, 0.4303, 0.7064], ["O", 0.1956, 0.7727, 0.5373], ["O", 0.0049, 0.8078, 0.4157], ["O", 0.9476, 0.6662, 0.507], ["O", 0.5749, 0.2175, 0.3599], ["Mg", 0.3617, 0.3881, 0.3895], ["O", 0.4204, 0.7812, 0.4301], ["Ta", 0.6022, 0.8859, 0.4334], ["Ta", 0.133, 0.8195, 0.4741], ["O", 0.8144, 0.9301, 0.586], ["O", 0.9653, 0.1808, 0.3581], ["Mg", 0.8812, 0.5553, 0.5852], ["O", 0.7367, 0.4775, 0.4236], ["Ta", 0.5616, 0.5699, 0.5788], ["Ta", 0.7645, 0.5689, 0.4871], ["O", 0.2373, 0.2005, 0.5121], ["O", 0.0107, 0.7278, 0.6161], ["O", 0.1672, 0.7091, 0.4313], ["O", 0.0606, 0.7495, 0.2952], ["Ta", 0.0389, 0.0981, 0.4813], ["O", 0.3029, 0.0077, 0.6324], ["O", 0.1897, 0.0254, 0.3094], ["O", 0.4096, 0.4259, 0.4654], ["Mg", 0.1724, 0.5505, 0.6947], ["O", 0.8843, 0.1845, 0.4756], ["O", 0.4009, 0.5381, 0.7976], ["Ta", 0.3052, 0.704, 0.5621], ["Mg", 0.925, 0.8318, 0.5665], ["O", 0.1303, 0.088, 0.4137], ["O", 0.6194, 0.7338, 0.2722], ["O", 0.2707, 0.5744, 0.5135], ["O", 0.8273, 0.3194, 0.4196], ["O", 0.7605, 0.6486, 0.5649], ["Mg", 0.9261, 0.3211, 0.7785], ["Ta", 0.864, 0.8423, 0.7347], ["O", 0.3975, 0.2219, 0.4208], ["O", 0.1867, 0.0064, 0.8403], ["O", 0.8875, 0.2094, 0.6346], ["O", 0.6618, 0.8183, 0.3808], ["O", 0.3773, 0.5707, 0.3723], ["O", 0.7859, 0.1601, 0.7332], ["O", 0.6242, 0.9175, 0.6476], ["O", 0.6837, 0.101, 0.5469], ["Ta", 0.5175, 0.5113, 0.8525], ["Ta", 0.4544, 0.0898, 0.4134], ["Ta", 0.1293, 0.8701, 0.6572], ["O", 0.777, 0.4468, 0.3013], ["Mg", 0.499, 0.0815, 0.5825], ["Mg", 0.2348, 0.1134, 0.5821], ["O", 0.2012, 0.1779, 0.7521], ["O", 0.1628, 0.2175, 0.6348], ["O", 0.357, 0.9631, 0.3627], ["O", 0.457, 0.8916, 0.5687], ["Ta", 0.9824, 0.2977, 0.4106], ["O", 0.0445, 0.8988, 0.7154], ["O", 0.6949, 0.8434, 0.7542], ["O", 0.923, 0.9364, 0.333], ["O", 0.6912, 0.3286, 0.7323], ["O", 0.2319, 0.2872, 0.3338], ["O", 0.8139, 0.4013, 0.527], ["O", 0.8804, 0.9706, 0.4419], ["O", 0.614, 0.1606, 0.6496], ["O", 0.7746, 0.4437, 0.6467], ["O", 0.2594, 0.8247, 0.8244], ["O", 0.1227, 0.2953, 0.4529], ["O", 0.3063, 0.9777, 0.4636], ["Ta", 0.3073, 0.128, 0.7967], ["O", 0.1879, 0.7696, 0.7009], ["O", 0.2697, 0.7261, 0.3239], ["Ta", 0.6622, 0.4048, 0.3559], ["O", 0.7884, 0.6696, 0.7075], ["O", 0.3674, 0.3179, 0.821], ["H", 0.0991, 0.5358, 0.2637], ["H", 0.3194, 0.8886, 0.2065], ["H", 0.9573, 0.4102, 0.2681], ["H", 0.8428, 0.0373, 0.2409], ["H", 0.0013, 0.9017, 0.8214], ["H", 0.3889, 0.6131, 0.7832], ["H", 0.7417, 0.7532, 0.8431], ["H", 0.2266, 0.8838, 0.8389]]}, "structure_after_r2scan": {"lattice_angstrom": [[11.424, 0.0, 0.0], [-5.712, 9.894, 0.0], [0.0, 0.0, 25.537]], "sites_fractional": [["W", 0.1127, 0.6412, 0.0609], ["Se", 0.7799, 0.31, 0.9961], ["Se", 0.7806, 0.3098, 0.127], ["W", 0.28, 0.9775, 0.0616], ["Se", 0.9458, 0.6429, 0.9962], ["Se", 0.9478, 0.6418, 0.1269], ["W", 0.1132, 0.1421, 0.0625], ["Se", 0.7806, 0.8097, 0.9964], ["Se", 0.7793, 0.8099, 0.1269], ["W", 0.281, 0.4766, 0.0611], ["Se", 0.9476, 0.1427, 0.9964], ["Se", 0.946, 0.1437, 0.127], ["W", 0.4487, 0.8108, 0.0618], ["Se", 0.1142, 0.4758, 0.9953], ["Se", 0.1143, 0.4758, 0.1263], ["W", 0.447, 0.3099, 0.0618], ["Se", 0.1127, 0.9762, 0.9966], ["Se", 0.1135, 0.9755, 0.128], ["W", 0.6132, 0.6433, 0.0618], ["Se", 0.2787, 0.3074, 0.9967], ["Se", 0.2808, 0.3105, 0.1272], ["W", 0.7799, 0.9765, 0.0616], ["Se", 0.448, 0.6455, 0.9965], ["Se", 0.4464, 0.6428, 0.1272], ["W", 0.6136, 0.1431, 0.0616], ["Se", 0.2809, 0.8104, 0.9963], ["Se", 0.2793, 0.8084, 0.1254], ["W", 0.7798, 0.4762, 0.0619], ["Se", 0.447, 0.1435, 0.9961], ["Se", 0.4473, 0.1436, 0.1271], ["W", 0.9469, 0.8096, 0.0623], ["Se", 0.6137, 0.4769, 0.9968], ["Se", 0.6135, 0.4768, 0.1274], ["W", 0.9472, 0.3102, 0.0612], ["Se", 0.614, 0.9767, 0.996], ["Se", 0.6142, 0.9772, 0.1274], ["Ta", 0.2539, 0.3591, 0.7708], ["O", 0.5005, 0.1701, 0.811], ["O", 0.8138, 0.3395, 0.8269], ["O", 0.1007, 0.3393, 0.7986], ["O", 0.6224, 0.4151, 0.8701], ["Mg", 0.9332, 0.6062, 0.2571], ["O", 0.4241, 0.485, 0.9098], ["O", 0.783, 0.6815, 0.3454], ["O", 0.5839, 0.2304, 0.4764], ["O", 0.4793, 0.3213, 0.6869], ["Ta", 0.2745, 0.6555, 0.3856], ["Ta", 0.2404, 0.8948, 0.3017], ["O", 0.2391, 0.6159, 0.6213], ["Mg", 0.4544, 0.1371, 0.6837], ["O", 0.8847, 0.9948, 0.691], ["Ta", 0.9886, 0.1048, 0.6243], ["O", 0.0149, 0.1431, 0.5508], ["O", 0.846, 0.7004, 0.2311], ["Ta", 0.8284, 0.8112, 0.2767], ["Ta", 0.6576, 0.9271, 0.5705], ["O", 0.9764, 0.4192, 0.7067], ["O", 0.5203, 0.9416, 0.7422], ["Ta", 0.8646, 0.8182, 0.4015], ["O", 0.4304, 0.1957, 0.5579], ["O", 0.6043, 0.4547, 0.5247], ["Mg", 0.2736, 0.4137, 0.5092], ["O", 0.5403, 0.4654, 0.3441], ["O", 0.9128, 0.85, 0.8077], ["O", 0.0383, 0.5038, 0.2516], ["O", 0.0593, 0.9734, 0.6172], ["O", 0.6502, 0.8659, 0.4995], ["Ta", 0.6612, 0.4684, 0.6994], ["O", 0.3128, 0.6669, 0.7523], ["O", 0.0822, 0.958, 0.5115], ["O", 0.9271, 0.9905, 0.2452], ["O", 0.5304, 0.7152, 0.5752], ["O", 0.6347, 0.4809, 0.7727], ["O", 0.3329, 0.9364, 0.239], ["Ta", 0.7611, 0.2462, 0.4876], ["Ta", 0.1129, 0.1219, 0.3441], ["O", 0.7521, 0.7013, 0.4606], ["O", 0.3273, 0.0163, 0.7383], ["Ta", 0.6589, 0.3388, 0.8116], ["O", 0.657, 0.6872, 0.8605], ["O", 0.5817, 0.5517, 0.6494], ["Ta", 0.8063, 0.2909, 0.6739], ["O", 0.3928, 0.4336, 0.5748], ["Mg", 0.3498, 0.3725, 0.6507], ["Ta", 0.689, 0.9756, 0.7147], ["O", 0.629, 0.0707, 0.428], ["O", 0.1121, 0.4807, 0.3826], ["Mg", 0.5681, 0.6527, 0.3371], ["Ta", 0.4393, 0.2908, 0.4931], ["Ta", 0.3299, 0.8337, 0.756], ["O", 0.2689, 0.4336, 0.7045], ["O", 0.2122, 0.783, 0.5383], ["O", 0.018, 0.814, 0.4204], ["O", 0.9614, 0.6768, 0.5112], ["O", 0.5987, 0.2497, 0.3619], ["Mg", 0.3739, 0.401, 0.3881], ["O", 0.4347, 0.7983, 0.4266], ["Ta", 0.6158, 0.8976, 0.4327], ["Ta", 0.1541, 0.835, 0.4756], ["O", 0.8217, 0.9306, 0.5847], ["O", 0.9681, 0.1829, 0.3581], ["Mg", 0.8965, 0.5631, 0.5873], ["O", 0.7601, 0.4942, 0.4227], ["Ta", 0.5733, 0.5757, 0.5787], ["Ta", 0.7803, 0.5692, 0.4895], ["O", 0.2467, 0.2134, 0.5105], ["O", 0.0252, 0.7341, 0.618], ["O", 0.1781, 0.7146, 0.4336], ["O", 0.0653, 0.7685, 0.2931], ["Ta", 0.0501, 0.1106, 0.4811], ["O", 0.3107, 0.0112, 0.6307], ["O", 0.202, 0.0397, 0.3099], ["O", 0.4225, 0.4369, 0.4644], ["Mg", 0.1814, 0.5539, 0.6939], ["O", 0.8971, 0.1899, 0.4743], ["O", 0.4086, 0.5373, 0.7976], ["Ta", 0.3198, 0.7101, 0.5623], ["Mg", 0.9378, 0.8334, 0.5658], ["O", 0.1376, 0.0977, 0.4128], ["O", 0.6521, 0.7594, 0.2743], ["O", 0.287, 0.5883, 0.5103], ["O", 0.8402, 0.3282, 0.4202], ["O", 0.7712, 0.6497, 0.5678], ["Mg", 0.9336, 0.3246, 0.7782], ["Ta", 0.869, 0.8412, 0.7359], ["O", 0.405, 0.2296, 0.4203], ["O", 0.192, 0.0064, 0.8385], ["O", 0.8924, 0.2082, 0.6345], ["O", 0.6756, 0.8205, 0.384], ["O", 0.3882, 0.584, 0.3712], ["O", 0.7929, 0.1628, 0.7332], ["O", 0.6337, 0.9204, 0.6473], ["O", 0.6934, 0.1056, 0.5453], ["Ta", 0.5189, 0.5053, 0.8544], ["Ta", 0.4762, 0.1104, 0.409], ["Ta", 0.1414, 0.8757, 0.6594], ["O", 0.7934, 0.4625, 0.2973], ["Mg", 0.5083, 0.0875, 0.5814], ["Mg", 0.2339, 0.1018, 0.5752], ["O", 0.2101, 0.1802, 0.7493], ["O", 0.1695, 0.2213, 0.6341], ["O", 0.3781, 0.9863, 0.358], ["O", 0.4676, 0.8985, 0.5699], ["Ta", 0.9934, 0.3064, 0.4089], ["O", 0.0499, 0.9004, 0.7163], ["O", 0.7011, 0.8444, 0.7537], ["O", 0.9353, 0.9338, 0.3402], ["O", 0.7024, 0.3325, 0.7317], ["O", 0.2354, 0.2983, 0.3356], ["O", 0.8237, 0.4076, 0.526], ["O", 0.891, 0.97, 0.4471], ["O", 0.621, 0.1628, 0.649], ["O", 0.783, 0.4452, 0.646], ["O", 0.2728, 0.8291, 0.8246], ["O", 0.1327, 0.3064, 0.4532], ["O", 0.324, 0.9875, 0.461], ["Ta", 0.3114, 0.1262, 0.7944], ["O", 0.1967, 0.7677, 0.7002], ["O", 0.2749, 0.7404, 0.3253], ["Ta", 0.6869, 0.44, 0.3528], ["O", 0.7944, 0.6695, 0.7074], ["O", 0.3723, 0.3154, 0.8193], ["H", 0.1333, 0.5362, 0.2572], ["H", 0.3118, 0.8956, 0.2041], ["H", 0.9885, 0.4134, 0.2658], ["H", 0.8967, 0.0282, 0.218], ["H", 0.0046, 0.898, 0.8226], ["H", 0.3959, 0.6129, 0.7849], ["H", 0.7455, 0.747, 0.846], ["H", 0.2371, 0.8849, 0.8395]]}, "definitions": "The barrier for holes is the channel's valence edge less the insulator's, and that for electrons is the insulator's conduction edge less the channel's. By our own rule, the glass's valence edge passes over one filled level for every 20 anions, which in oxides usually puts it 0.2 to 0.7 eV under the highest, and with nitrogen can put it further. Its conduction edge passes over up to as many empty levels that are spread over fewer than ten atoms.", "run_times": ["r²SCAN and HSE06 on the channel in our DFT code, 2 runs (3 to 12 atoms): 24 to 45 s each on 16 vCPUs (AMD EPYC, Intel Xeon).", "melt, quench and vibrations of the glass with PET-MAD, 6 runs (104 atoms): 2,149 to 2,491 s each on 4 vCPUs (AMD EPYC).", "r²SCAN relaxation of the glass in our DFT code, 6 runs (104 atoms): 191 to 600 s each on 16 vCPUs (AMD EPYC, Intel Xeon).", "levels of the glass in our DFT code, once with HSE06 and twice with dielectric-dependent PBE0, 6 runs (104 atoms): 211 to 455 s each on 16 vCPUs (AMD EPYC, Intel Xeon).", "melt and quench of the film with PET-MAD, 16 runs (134 atoms): 938 to 2,247 s each on 4 vCPUs (AMD EPYC, Intel Xeon).", "relaxation of the sheet on the film with PET-MAD and D3, 16 runs (170 atoms): 313 to 1,190 s each on 4 vCPUs (AMD EPYC, Intel Xeon).", "r²SCAN+rVV10 relaxation of the stack in our DFT code, 16 runs (170 atoms): 83 to 154 s each on 16 vCPUs (AMD EPYC)."]}